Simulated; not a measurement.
{"formula": "LiAgTe", "space_group": "F-43m", "property": "band gap", "method": {"name": "HSE06, without phonons or spin–orbit coupling, but for the values that name the coupling", "program": "dft", "known_error": "In our tests on 80 compounds of Cu or Ag, HSE06 missed the measured gap by 0.35 eV on average, and was usually too narrow."}, "notes": ["The change that spin–orbit coupling makes to the gap is from HSE06 made self-consistent with it."], "caution": "The crystal's structure or ground state is in some doubt; see the notes after the results.", "values": {"band_gap_eV": 1.11, "gap_type": "direct", "valence_top_at": "Γ", "conduction_bottom_at": "Γ", "least_direct_gap_eV": 1.11, "band_gap_with_spin_orbit_eV": 0.86, "least_direct_gap_with_spin_orbit_eV": 0.86}, "structure": {"cell": {"a": 6.508}, "sites": [["Li", "4a", 0, 0, 0], ["Ag", "4c", 0.25, 0.25, 0.25], ["Te", "4b", 0.5, 0.5, 0.5]], "relaxed_in": "r²SCAN", "starting_structure": "a calculated one from the Alexandria database"}, "ground_state": {"method": "r²SCAN", "program": "dft", "energy_above_hull_meV_per_atom": 45, "band_gap_eV": 0.79, "band_gap_with_spin_orbit_eV": 0.58, "magnetic_order": "none"}, "notes_on_the_results": {"notes": ["The remaining notes are on the crystal's structure and ground state.", "Another structure of this formula, one from OQMD in space group F-43m too but with its atoms arranged differently, lies 34 meV per atom below the crystal."]}, "run_times": {"this_property": ["HSE06 single point, 3 runs (3 atoms): from 4 s to 7 s (both of those: 6×6×6 k-mesh) on 16 vCPUs (Intel Xeon), summing to 15 s.", "HSE06+SOC single point (3 atoms, 4×4×4 k-mesh): 13 s on 16 vCPUs (Intel Xeon).", "Together these used 7.5 vCPU-minutes."]}}